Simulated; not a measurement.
{"subject": "A step of wet etching: the Si–N bond of Si(NH₂)₃–N(CH₃)₂, attacked in water by OH⁻, with 3 further water molecules", "context": "The cluster is a free molecule that stands for one site of SiCN, with no lattice to hold it. The etchant is met in TMAH, KOH and ammonia baths. Clusters and etchants are crossed systematically, so this needn't be a workable etch, and one step's rate isn't a film's etch rate.", "cluster_smiles": "C[N:2](C)[Si:1](N)(N)N", "etchant_smiles": "[OH-:3]", "numbered_atoms": "1 is the centre, 2 leaves it, and 3 or an atom like it attacks. Protons on N, O, S and halogens are free to move, so the names are of the starting forms.", "total_charge": -1, "method": {"search": "A learned potential (OrbMol-v2), with a correction for the solvent that we fitted to DFT, searched at random for the complexes, intermediates and saddles, with protons passing directly or by way of the other molecules. It kept only paths on which the named etchant breaks the named bond, though a water may bind the centre too, and which leave the cluster's other bonds whole. So an attack by another of the molecules, on another bond or on a capping group may be faster. Most of that search ran on a quicker network that we taught to copy the potential, which then refined the lowest. All structures are closed shells, so no path by way of radicals, or of the solid's own electrons and holes, was searched.", "structures_and_vibrations": "B3LYP-D4 in PySCF, in a C-PCM continuum of water with SMD's radii (but at least 2 Å for metals), then converged the lowest candidates, followed each saddle downhill to both its ends by relaxations in short steps, and gave the vibrations, by differences of its forces. Its basis is def2-SVP on H to F, and def2-TZVP on heavier atoms without the main groups' f functions, with diffuse functions on N, chalcogens and halogens. Every structure, vibration and energy here is from DFT or beyond. ", "energies": "Final energies are single points by PySCF, in the def2-TZVPD basis with density fitting, in SMD's continuum of water at 25 °C, with SMD18's radii for Br and I and at least 2 Å for each metal. Elements past Kr have def2's scalar-relativistic core potentials, and there is no other relativity, no spin–orbit coupling and no counterpoise correction. The second continuum is C-PCM, with 1.2 times the van der Waals radii (1.32 Å for H, and at least 2.4 Å for metals) and no surface tensions. The values in a vacuum are on the same structures. There most ions with two or more negative charges don't bind their last electrons, which only the basis holds in. CCSD(T) is a composite estimate of its basis limit in a vacuum, with ωB97M-V's solvation energy added: Hartree–Fock in quadruple zeta, MP2's correlation extrapolated from triple and quadruple zeta (both by PySCF), and Psi4's DLPNO-CCSD(T) less its local MP2 in triple zeta, with its normal cut-offs, but for a tight one on pairs and looser ones on triples. The bases are jun-cc-pV(n+d)Z for H, B to F and Al to Cl, cc-pwCVnZ for the d block, and aug-cc-pwCVnZ less its highest diffuse shell for the heavier p block, with core potentials from Cu on. The d block's outer cores and the heavier p block's d shells are correlated, and other cores are frozen. On 14 small reactions of ours, the local approximation was 0.014 eV (0.6% of their mean size) from canonical CCSD(T) on average, and at most 0.04 eV (3%), and bound every complex a little too weakly.", "charges_and_bond_orders": "Charges, Wiberg's bond orders (both in intrinsic atomic orbitals) and frontier levels are ωB97M-V's in SMD. Atoms are numbered by their lines in that point's own structure, and angles are in degrees.", "free_energies": "A free energy adds to each method's energy the zero-point and thermal terms of a rigid rotor and harmonic oscillator, with Grimme's free-rotor entropy for soft modes, at 1 mol/L. Each state is the lowest arrangement that was found for it, with no symmetry number or entropy of conformers, so values are for one bond. Changes of conformer and of hydrogen bonds, the moves of protons away from an intermediate's centre or within the reactants' and products' complexes, and a metal's uptake of water are all taken to be fast.", "barriers_and_rates": "The barrier is the largest rise in free energy along the path, from the separate reactants, their complex, or any intermediate that is reached before that rise's top. B3LYP-D4, with estimated thermal terms, judges which minima off the path are so reached. But where such a minimum seemed deep enough to raise the barrier, and its way in lay within about 30 kJ/mol of that top, ωB97M-V at 25 °C settles it for all methods. Every method's barrier is along the path that is lowest by ωB97M-V, which needn't be its own lowest. Rates are Eyring's, with no tunnelling or recrossing. The continuum is that of pure water at 25 °C at every temperature, which is a rough stand-in for a hot or concentrated bath, and its own entropy is counted in the energy. Bringing molecules together costs a gas's entropy here, so a barrier from the separate reactants probably grows too fast with temperature, by roughly 15 kJ/mol in 100 K, and these rates give no reliable activation energy."}, "known_errors": "These calculations missed their check against measurements, in every method. On 31 measured rates of molecules in water, ωB97M-V's barriers are 13 kJ/mol (17%) off on average, which is over a hundredfold in rate. It orders 49 of 53 clearly different pairs of molecules' rates rightly, but its differences are about as far off as the measured ones are large. Against 19 etch rates of Si, Ge and their compounds, each taken as one site's barrier, it's 27 kJ/mol (30%) off, and orders only 16 of 21 clear pairs rightly, so it doesn't predict selectivities. Its 22 activation energies are 30 kJ/mol (51%) too low on average. No molecule tested an oxidation, fluoride's attack on Si, or any bond of Si or Ge but Si–O, and nothing tested HfO₂, ZrO₂, a low-k film or any III–V compound but AlN. For Si–N bonds, ωB97M-V's barriers are 38 kJ/mol (40%) too low on average against six etch rates of silicon nitride, and they wrongly make it faster than silica in dilute HF. Water's own path also runs in such a bath, so a barrier above water's doesn't mean that this etchant slows the step. In our own tests, three new searches in place of the one, with an earlier and less thorough way of following them up, moved 102 barriers by 4 kJ/mol (6%) on average, 13 of them by over 10, and by at most 26. Converging and vibrating the structures again in a triple-zeta basis on every atom moved 21 smaller cases' barriers by 1.2 kJ/mol (1.4%) on average, and by at most 4. The forces leave out the grid's response. Adding it, on a finer grid, moved 34 structures' free energies by 0.3 kJ/mol on average (0.4% of a typical barrier), and by at most 3.", "separate_reactants": {"about": "The zero of every level is the cluster alone at 1 mol/L, and the etchant together with its waters at 1 mol/L, each in the continuum.", "cluster": {"centre": "Si4", "centre's_charge": 1.71, "centre's_neighbours": [{"atoms": "Si4–N2", "group": "N(C)(C), which leaves", "length_ang": 1.728, "bond_order": 0.76, "charge": -0.7, "hydrogen_bonds_accepted": 0}, {"atoms": "Si4–N5", "group": "NH₂", "length_ang": 1.725, "bond_order": 0.8, "charge": -1.05, "hydrogen_bonds_accepted": 0, "angle_from_the_leaving_atom": 105}, {"atoms": "Si4–N6", "group": "NH₂", "length_ang": 1.725, "bond_order": 0.8, "charge": -1.05, "hydrogen_bonds_accepted": 0, "angle_from_the_leaving_atom": 105}, {"atoms": "Si4–N7", "group": "NH₂", "length_ang": 1.729, "bond_order": 0.79, "charge": -1.06, "hydrogen_bonds_accepted": 0, "angle_from_the_leaving_atom": 121}], "highest_filled_eV": -8.281, "lowest_empty_eV": 0.915}, "etchant_with_its_waters": {"molecules": "OH⁻ + 3 H₂O", "highest_filled_eV": -9.85}}, "mechanism": "associative: the centre takes a new group, and the bond breaks afterwards", "lowest_path_found": [{"point": "the reactants' complex", "molecules": "SiC₂H₁₂N₄ + OH⁻ + 3 H₂O", "free_energy_at_25_C_kJ_per_mol": {"ωB97M-V": 34.8, "PBE0-D3(BJ)": 30.7, "r²SCAN-D4": 28.1, "LC-ωPBE-D3(BJ)": 36.6, "ωB97M-V in C-PCM": 48.9}, "energy_without_thermal_terms_by_ωB97M-V_kJ_per_mol": -37.6, "centre": "Si4", "centre's_charge": 1.73, "centre's_neighbours": [{"atoms": "Si4–N2", "group": "N(C)(C), which leaves", "length_ang": 1.742, "bond_order": 0.72, "charge": -0.69, "hydrogen_bonds_accepted": 1}, {"atoms": "Si4–N5", "group": "NH₂", "length_ang": 1.719, "bond_order": 0.82, "charge": -1.05, "hydrogen_bonds_accepted": 0, "angle_from_the_leaving_atom": 109}, {"atoms": "Si4–N6", "group": "NH₂", "length_ang": 1.736, "bond_order": 0.77, "charge": -1.01, "hydrogen_bonds_accepted": 1, "angle_from_the_leaving_atom": 106}, {"atoms": "Si4–N7", "group": "NH₂", "length_ang": 1.724, "bond_order": 0.8, "charge": -1.02, "hydrogen_bonds_accepted": 1, "angle_from_the_leaving_atom": 114}]}, {"point": "saddle 1", "what": "Between the two ends of its descents, Si4–O10 forms and H27 moves from O10 to O8.", "unstable_mode_per_cm": "441i", "that_mode_mostly_changes": ["O8–H27", "O10–H27"], "free_energy_at_25_C_kJ_per_mol": {"ωB97M-V": 67.1, "PBE0-D3(BJ)": 69.9, "r²SCAN-D4": 58.9, "LC-ωPBE-D3(BJ)": 71.8, "ωB97M-V in C-PCM": 76.0}, "energy_without_thermal_terms_by_ωB97M-V_kJ_per_mol": 0.2, "centre": "Si4", "centre's_charge": 1.68, "centre's_neighbours": [{"atoms": "Si4–N2", "group": "N(C)(C), which leaves", "length_ang": 1.816, "bond_order": 0.63, "charge": -0.66, "hydrogen_bonds_accepted": 1}, {"atoms": "Si4–N5", "group": "NH₂", "length_ang": 1.735, "bond_order": 0.8, "charge": -1.04, "hydrogen_bonds_accepted": 0, "angle_from_the_leaving_atom": 99}, {"atoms": "Si4–N6", "group": "NH₂", "length_ang": 1.758, "bond_order": 0.73, "charge": -1.0, "hydrogen_bonds_accepted": 1, "angle_from_the_leaving_atom": 98}, {"atoms": "Si4–N7", "group": "NH₂", "length_ang": 1.738, "bond_order": 0.79, "charge": -1.04, "hydrogen_bonds_accepted": 0, "angle_from_the_leaving_atom": 98}, {"atoms": "Si4–O10", "group": "OH₂", "length_ang": 2.262, "bond_order": 0.23, "charge": -0.83, "hydrogen_bonds_accepted": 0, "angle_from_the_leaving_atom": 179}], "other_changing_bonds": [{"atoms": "O8–H27", "length_ang": 1.302, "bond_order": 0.36}, {"atoms": "O10–H27", "length_ang": 1.142, "bond_order": 0.5}]}, {"point": "intermediate 1", "what": "an adduct", "molecules": "SiC₂H₁₃N₄O⁻ + 3 H₂O", "free_energy_at_25_C_kJ_per_mol": {"ωB97M-V": 48.3, "PBE0-D3(BJ)": 49.8, "r²SCAN-D4": 40.7, "LC-ωPBE-D3(BJ)": 53.4, "ωB97M-V in C-PCM": 57.7}, "energy_without_thermal_terms_by_ωB97M-V_kJ_per_mol": -39.1, "centre": "Si4", "centre's_charge": 1.67, "centre's_neighbours": [{"atoms": "Si4–N2", "group": "N(C)(C), which leaves", "length_ang": 1.924, "bond_order": 0.52, "charge": -0.64, "hydrogen_bonds_accepted": 1}, {"atoms": "Si4–N5", "group": "NH₂", "length_ang": 1.776, "bond_order": 0.72, "charge": -1.0, "hydrogen_bonds_accepted": 1, "angle_from_the_leaving_atom": 92}, {"atoms": "Si4–N6", "group": "NH₂", "length_ang": 1.771, "bond_order": 0.72, "charge": -0.99, "hydrogen_bonds_accepted": 1, "angle_from_the_leaving_atom": 92}, {"atoms": "Si4–N7", "group": "NH₂", "length_ang": 1.782, "bond_order": 0.7, "charge": -1.01, "hydrogen_bonds_accepted": 1, "angle_from_the_leaving_atom": 91}, {"atoms": "Si4–O10", "group": "OH", "length_ang": 1.823, "bond_order": 0.51, "charge": -0.99, "hydrogen_bonds_accepted": 0, "angle_from_the_leaving_atom": 179}]}, {"point": "saddle 2", "what": "Between the two ends of its descents, H29 moves from O11 to N2.", "unstable_mode_per_cm": "992i", "that_mode_mostly_changes": ["N2–H29", "O11–H29"], "free_energy_at_25_C_kJ_per_mol": {"ωB97M-V": 40.0, "PBE0-D3(BJ)": 39.0, "r²SCAN-D4": 27.7, "LC-ωPBE-D3(BJ)": 41.7, "ωB97M-V in C-PCM": 53.7}, "energy_without_thermal_terms_by_ωB97M-V_kJ_per_mol": -31.7, "note": "By ωB97M-V, with the thermal terms, it lies under a neighbouring minimum, and so is no barrier from that side.", "centre": "Si4", "centre's_charge": 1.69, "centre's_neighbours": [{"atoms": "Si4–N2", "group": "N(C)(C), which leaves", "length_ang": 1.967, "bond_order": 0.47, "charge": -0.59, "hydrogen_bonds_accepted": 1}, {"atoms": "Si4–N5", "group": "NH₂", "length_ang": 1.777, "bond_order": 0.71, "charge": -0.99, "hydrogen_bonds_accepted": 1, "angle_from_the_leaving_atom": 90}, {"atoms": "Si4–N6", "group": "NH₂", "length_ang": 1.747, "bond_order": 0.78, "charge": -1.04, "hydrogen_bonds_accepted": 0, "angle_from_the_leaving_atom": 91}, {"atoms": "Si4–N7", "group": "NH₂", "length_ang": 1.789, "bond_order": 0.68, "charge": -0.99, "hydrogen_bonds_accepted": 1, "angle_from_the_leaving_atom": 89}, {"atoms": "Si4–O10", "group": "OH", "length_ang": 1.803, "bond_order": 0.53, "charge": -0.98, "hydrogen_bonds_accepted": 0, "angle_from_the_leaving_atom": 180}], "other_changing_bonds": [{"atoms": "N2–H29", "length_ang": 1.332, "bond_order": 0.39}, {"atoms": "O11–H29", "length_ang": 1.191, "bond_order": 0.47}]}, {"point": "intermediate 2", "what": "an adduct", "molecules": "SiC₂H₁₄N₄O + OH⁻ + 2 H₂O", "free_energy_at_25_C_kJ_per_mol": {"ωB97M-V": 13.7, "PBE0-D3(BJ)": 20.2, "r²SCAN-D4": 10.8, "LC-ωPBE-D3(BJ)": 18.8, "ωB97M-V in C-PCM": 26.5}, "energy_without_thermal_terms_by_ωB97M-V_kJ_per_mol": -63.0, "centre": "Si4", "centre's_charge": 1.71, "centre's_neighbours": [{"atoms": "Si4–N2", "group": "NH(C)(C), which leaves", "length_ang": 2.17, "bond_order": 0.33, "charge": -0.49, "hydrogen_bonds_accepted": 0}, {"atoms": "Si4–N5", "group": "NH₂", "length_ang": 1.734, "bond_order": 0.78, "charge": -1.04, "hydrogen_bonds_accepted": 0, "angle_from_the_leaving_atom": 87}, {"atoms": "Si4–N6", "group": "NH₂", "length_ang": 1.743, "bond_order": 0.77, "charge": -1.05, "hydrogen_bonds_accepted": 0, "angle_from_the_leaving_atom": 85}, {"atoms": "Si4–N7", "group": "NH₂", "length_ang": 1.767, "bond_order": 0.7, "charge": -1.01, "hydrogen_bonds_accepted": 1, "angle_from_the_leaving_atom": 87}, {"atoms": "Si4–O8", "group": "OH", "length_ang": 1.755, "bond_order": 0.58, "charge": -0.97, "hydrogen_bonds_accepted": 0, "angle_from_the_leaving_atom": 178}]}, {"point": "saddle 3", "what": "Between the two ends of its descents, Si4–N2 breaks.", "unstable_mode_per_cm": "93i", "that_mode_mostly_changes": ["N2–Si4"], "free_energy_at_25_C_kJ_per_mol": {"ωB97M-V": 17.2, "PBE0-D3(BJ)": 24.3, "r²SCAN-D4": 15.3, "LC-ωPBE-D3(BJ)": 25.2, "ωB97M-V in C-PCM": 28.4}, "energy_without_thermal_terms_by_ωB97M-V_kJ_per_mol": -53.0, "centre": "Si4", "centre's_charge": 1.75, "centre's_neighbours": [{"atoms": "Si4–N2", "group": "NH(C)(C), which leaves", "length_ang": 2.525, "bond_order": 0.18, "charge": -0.51, "hydrogen_bonds_accepted": 0}, {"atoms": "Si4–N5", "group": "NH₂", "length_ang": 1.731, "bond_order": 0.78, "charge": -1.05, "hydrogen_bonds_accepted": 0, "angle_from_the_leaving_atom": 82}, {"atoms": "Si4–N6", "group": "NH₂", "length_ang": 1.751, "bond_order": 0.73, "charge": -1.01, "hydrogen_bonds_accepted": 1, "angle_from_the_leaving_atom": 81}, {"atoms": "Si4–N7", "group": "NH₂", "length_ang": 1.725, "bond_order": 0.8, "charge": -1.04, "hydrogen_bonds_accepted": 0, "angle_from_the_leaving_atom": 82}, {"atoms": "Si4–O10", "group": "OH", "length_ang": 1.711, "bond_order": 0.65, "charge": -0.95, "hydrogen_bonds_accepted": 0, "angle_from_the_leaving_atom": 177}]}, {"point": "the products' complex", "molecules": "SiH₆N₃O⁻ + C₂H₇N + 3 H₂O", "free_energy_at_25_C_kJ_per_mol": {"ωB97M-V": -41.9, "PBE0-D3(BJ)": -42.9, "r²SCAN-D4": -50.6, "LC-ωPBE-D3(BJ)": -37.0, "ωB97M-V in C-PCM": -34.0}, "energy_without_thermal_terms_by_ωB97M-V_kJ_per_mol": -114.0, "centre": "Si4", "centre's_charge": 1.74, "centre's_neighbours": [{"atoms": "Si4–N2", "group": "NH(C)(C), which leaves", "length_ang": 3.771, "bond_order": 0, "charge": -0.5, "hydrogen_bonds_accepted": 1}, {"atoms": "Si4–N5", "group": "NH₂", "length_ang": 1.737, "bond_order": 0.77, "charge": -1.06, "hydrogen_bonds_accepted": 0}, {"atoms": "Si4–N6", "group": "NH₂", "length_ang": 1.759, "bond_order": 0.7, "charge": -1.03, "hydrogen_bonds_accepted": 1}, {"atoms": "Si4–N7", "group": "NH₂", "length_ang": 1.732, "bond_order": 0.77, "charge": -1.06, "hydrogen_bonds_accepted": 0}, {"atoms": "Si4–O8", "group": "O", "length_ang": 1.605, "bond_order": 0.91, "charge": -1.07, "hydrogen_bonds_accepted": 3}]}], "barrier": {"at_25_C_kJ_per_mol": {"ωB97M-V": 67.1, "PBE0-D3(BJ)": 69.9, "r²SCAN-D4": 58.9, "LC-ωPBE-D3(BJ)": 71.8, "ωB97M-V in C-PCM": 76.0}, "range_over_the_methods_kJ_per_mol": 17.1, "that_range_as_percent_of_ωB97M-V's_barrier": 25, "by_ωB97M-V_it_runs": "from the separate reactants to saddle 1", "its_parts_by_ωB97M-V_kJ_per_mol": {"energy_in_a_vacuum": -22.0, "the_continuum": 22.3, "zero_point_energy": 8.0, "thermal_enthalpy": -4.7, "minus_T_times_entropy": 63.5}, "the_same_rise_by_the_structures'_B3LYP-D4_kJ_per_mol": 78.0}, "rates": [{"celsius": 25, "barrier_by_ωB97M-V_kJ_per_mol": 67.1, "log10_of_the_rate_per_second_with_1_mol_per_L_of_etchant": {"ωB97M-V": 1.0, "PBE0-D3(BJ)": 0.5, "r²SCAN-D4": 2.5, "LC-ωPBE-D3(BJ)": 0.2, "ωB97M-V in C-PCM": -0.5}, "log10_of_the_dilute_rate_constant_from_the_separate_reactants_by_ωB97M-V_L_per_mol_s": 1.0}, {"celsius": 80, "barrier_by_ωB97M-V_kJ_per_mol": 78.5, "log10_of_the_rate_per_second_with_1_mol_per_L_of_etchant": {"ωB97M-V": 1.3, "PBE0-D3(BJ)": 0.8, "r²SCAN-D4": 2.5, "LC-ωPBE-D3(BJ)": 0.6, "ωB97M-V in C-PCM": -0.1}}], "net_reaction": {"about": "That bond's reaction with the neutral reagent, between separate molecules in the continuum with no explicit water, each at 1 mol/L but for water, which is pure. Against eight measured equilibria, ωB97M-V's net reactions are 28 kJ/mol (109%) too favourable for the four in which HF replaces a borate's OH, and 6 (47%) off on average for the rest.", "smiles": "CN(C)[Si](N)(N)N + O >> CNC + N[Si](N)(N)O", "free_energy_at_25_C_kJ_per_mol": {"ωB97M-V": -68.4, "PBE0-D3(BJ)": -65.8, "r²SCAN-D4": -71.7, "LC-ωPBE-D3(BJ)": -64.7, "CCSD(T)": -67.2, "ωB97M-V in C-PCM": -61.1}, "energy_without_thermal_terms_by_ωB97M-V_kJ_per_mol": -57.4}, "other_saddles_or_held_points": {"about": "These are the structures' own B3LYP-D4 energies, with no thermal terms, above the reactants' complex. None is on the paths above.", "list": [{"between": ["the products' complex", "an adduct"], "is_a_saddle": true, "energy_kJ_per_mol": -8.5, "changing_bonds_ang": ["N–Si 2.49"]}, {"between": ["an adduct", "an adduct"], "is_a_saddle": true, "energy_kJ_per_mol": 7.6, "changing_bonds_ang": ["O–H 1.10", "O–H 1.37"]}, {"between": ["an adduct", "a side reaction's product"], "is_a_saddle": true, "energy_kJ_per_mol": 15.1, "changing_bonds_ang": ["N–H 1.25", "Si–N 2.10", "O–H 1.27", "O–H 1.02", "O–H 1.56"]}, {"between": ["an adduct", "an adduct"], "is_a_saddle": true, "energy_kJ_per_mol": 37.1, "changing_bonds_ang": ["N–H 1.25", "O–H 1.27", "O–H 1.79"]}, {"between": ["intermediate 1", "an adduct"], "is_a_saddle": true, "energy_kJ_per_mol": 37.2, "changing_bonds_ang": ["N–H 1.26", "O–H 1.26"]}, {"between": ["the reactants' complex", "intermediate 2"], "is_a_saddle": true, "energy_kJ_per_mol": 64.8, "changing_bonds_ang": ["Si–O 2.32", "O–H 1.02", "O–H 1.55"]}, {"between": ["the reactants' complex", "an adduct"], "is_a_saddle": true, "energy_kJ_per_mol": 70.4, "changing_bonds_ang": ["Si–O 2.63"]}]}, "starts_in_the_search": 8293, "series": ["Si(NH₂)₃ bound to N, in which what changes is the group that leaves", "Si(NH₂)₃–N(CH₃)₂ with each etchant"], "structures_ang": {"the separate cluster": ["C -1.256 0.405 1.543", "N -0.023 0.363 0.769", "C 1.153 0.417 1.625", "Si 0.029 -0.207 -0.862", "N -1.438 0.352 -1.575", "N 1.564 0.300 -1.463", "N 0.012 -1.897 -1.226", "H -2.136 0.360 0.888", "H -1.323 -0.439 2.261", "H -1.317 1.338 2.135", "H 2.076 0.389 1.033", "H 1.160 1.347 2.225", "H 1.183 -0.430 2.341", "H -1.742 1.312 -1.429", "H -1.671 0.048 -2.518", "H 1.890 1.249 -1.295", "H 1.852 -0.014 -2.387", "H 0.826 -2.462 -0.997", "H -0.840 -2.430 -1.067"], "the reactants' complex": ["C -2.417 -1.356 -0.050", "N -1.732 -0.129 0.362", "C -2.612 0.758 1.127", "Si -0.544 0.633 -0.657", "N -1.334 1.785 -1.660", "N 0.347 -0.665 -1.388", "N 0.643 1.544 0.201", "O 4.149 -0.482 0.472", "O -0.032 -1.217 2.425", "O 3.253 1.404 -1.133", "O 1.981 -1.907 0.640", "H -3.245 -1.161 -0.761", "H -1.716 -2.059 -0.519", "H -2.848 -1.858 0.833", "H -2.978 0.241 2.031", "H -3.494 1.083 0.542", "H -2.067 1.657 1.450", "H -2.234 1.544 -2.072", "H -0.793 2.356 -2.308", "H -0.178 -1.379 -1.892", "H 1.118 -0.361 -1.985", "H -0.627 -0.820 1.741", "H 0.391 2.489 0.486", "H 4.848 -1.009 0.057", "H 0.759 -1.485 1.898", "H 1.122 1.078 0.971", "H 3.630 0.672 -0.539", "H 2.349 1.546 -0.776", "H 1.413 -1.539 -0.079", "H 2.848 -1.363 0.583"], "saddle 1": ["C -2.585 -0.780 -0.428", "N -1.600 -0.080 0.397", "C -2.296 0.879 1.257", "Si -0.070 0.458 -0.419", "N -0.741 1.545 -1.593", "N 0.516 -1.121 -0.924", "N 0.707 1.154 0.970", "O 3.855 0.521 -0.168", "O -0.793 -1.995 2.183", "O 1.849 1.078 -1.445", "O 2.723 -1.761 0.718", "H -3.171 -0.089 -1.068", "H -2.111 -1.519 -1.088", "H -3.308 -1.319 0.211", "H -3.054 0.360 1.871", "H -2.828 1.661 0.676", "H -1.602 1.384 1.941", "H -1.741 1.500 -1.771", "H -0.238 1.797 -2.438", "H -0.163 -1.880 -0.920", "H 1.018 -1.143 -1.810", "H -1.054 -1.285 1.508", "H 1.716 1.259 0.947", "H 4.589 0.392 -0.785", "H 0.163 -2.095 2.066", "H 0.427 0.795 1.880", "H 2.803 0.823 -0.872", "H 1.860 2.040 -1.541", "H 1.883 -1.623 0.204", "H 3.247 -0.956 0.444"], "intermediate 1": ["C -1.679 -1.484 0.265", "N -0.781 -0.358 0.518", "C -1.587 0.719 1.100", "Si 0.427 0.151 -0.890", "N -0.916 0.716 -1.907", "N 1.146 -1.467 -0.944", "N 1.176 1.375 0.166", "O -0.395 3.405 -1.025", "O 0.625 -1.062 2.646", "O 1.597 0.599 -2.215", "O 2.951 -1.595 1.195", "H -2.470 -1.249 -0.478", "H -1.145 -2.372 -0.099", "H -2.199 -1.779 1.196", "H -0.976 1.596 1.347", "H -2.073 0.378 2.033", "H -2.400 1.059 0.425", "H -1.862 0.412 -1.686", "H -0.782 0.693 -2.915", "H 0.602 -2.266 -0.632", "H 1.604 -1.708 -1.820", "H 0.092 -0.810 1.777", "H 2.156 1.552 -0.042", "H -0.794 2.626 -1.486", "H 0.178 -1.844 3.000", "H 1.077 1.258 1.172", "H 0.253 2.907 -0.458", "H 1.514 1.529 -2.466", "H 2.413 -1.536 0.355", "H 2.249 -1.442 1.867"], "saddle 2": ["C -1.722 -1.833 -0.370", "N -0.794 -0.927 0.318", "C -1.578 0.148 0.943", "Si 0.787 -0.348 -0.699", "N -0.252 0.599 -1.786", "N 1.218 -2.011 -1.022", "N 1.410 0.458 0.772", "O 0.959 3.099 1.287", "O -0.414 3.316 -1.146", "O 2.240 0.174 -1.630", "O 0.001 -2.286 2.287", "H -2.267 -1.331 -1.192", "H -1.193 -2.695 -0.794", "H -2.481 -2.212 0.338", "H -2.307 -0.276 1.658", "H -2.152 0.731 0.199", "H -0.933 0.843 1.491", "H -1.238 0.351 -1.836", "H 0.101 0.695 -2.737", "H 0.885 -2.762 -0.426", "H 2.166 -2.197 -1.333", "H 0.031 3.366 -0.271", "H 2.429 0.473 0.779", "H 0.357 3.114 2.045", "H -0.358 2.342 -1.367", "H 1.108 0.043 1.654", "H 1.101 2.113 1.087", "H 2.285 1.134 -1.733", "H -0.329 -1.643 1.341", "H 0.939 -2.476 2.144"], "intermediate 2": ["C -0.054 -1.729 -1.428", "N 0.368 -0.776 -0.384", "C 1.686 -1.187 0.143", "Si 0.242 1.339 -0.857", "N 1.480 1.048 -2.036", "N 0.567 1.580 0.838", "N -1.449 1.054 -1.289", "O 0.214 3.049 -1.248", "O 0.523 -0.814 3.603", "O -1.339 -1.268 1.880", "O -2.943 0.675 1.094", "H 0.075 -2.767 -1.079", "H -1.114 -1.594 -1.678", "H 0.547 -1.590 -2.338", "H 2.045 -0.461 0.881", "H 2.420 -1.250 -0.673", "H 1.617 -2.181 0.616", "H 2.048 0.210 -2.068", "H 1.980 1.843 -2.423", "H 0.435 2.516 1.212", "H 0.352 0.887 1.548", "H -1.719 0.159 -1.685", "H -1.835 1.782 -1.889", "H -0.438 3.551 -0.741", "H 1.342 -0.796 3.088", "H -0.212 -1.024 2.916", "H -1.680 -2.173 1.897", "H -0.303 -0.898 0.406", "H -2.465 0.912 0.258", "H -2.391 -0.095 1.437"], "saddle 3": ["C -0.482 0.920 -1.789", "N 0.172 0.039 -0.819", "C 1.191 -0.790 -1.467", "Si -1.502 -1.166 0.637", "N -1.821 0.444 1.186", "N -0.032 -1.822 1.327", "N -2.004 -1.806 -0.885", "O 1.427 0.141 2.778", "O 2.913 2.495 -1.159", "O -2.689 -1.985 1.557", "O 1.528 2.055 0.965", "H 0.242 1.578 -2.304", "H -1.230 1.550 -1.289", "H -0.997 0.326 -2.561", "H 1.870 -0.191 -2.103", "H 0.714 -1.553 -2.103", "H 1.810 -1.299 -0.715", "H -1.306 1.248 0.844", "H -2.795 0.693 1.345", "H 0.715 -2.065 0.680", "H -0.207 -2.640 1.911", "H -1.689 -1.424 -1.768", "H -2.953 -2.166 -0.960", "H 0.887 -0.555 2.323", "H 2.361 2.350 -0.302", "H 3.653 3.057 -0.889", "H -2.732 -1.714 2.484", "H 0.644 0.648 -0.131", "H 1.457 0.895 2.106", "H 0.856 2.739 1.100"], "the products' complex": ["C -1.507 2.015 0.823", "N -1.618 0.599 0.494", "C -2.628 -0.096 1.284", "Si 1.822 -0.317 -0.750", "N 3.525 -0.577 -0.533", "N 1.083 -1.018 -2.185", "N 1.727 1.376 -1.100", "O 1.044 -0.913 0.522", "O -0.546 -2.954 0.198", "O -1.599 -0.002 -2.197", "O 1.128 0.269 2.843", "H -2.450 2.534 0.583", "H -0.703 2.476 0.229", "H -1.291 2.195 1.897", "H -2.456 -0.008 2.377", "H -3.627 0.319 1.069", "H -2.637 -1.164 1.022", "H 3.822 -1.456 -0.112", "H 4.164 -0.327 -1.286", "H 1.535 -0.795 -3.072", "H 0.934 -2.027 -2.152", "H -1.686 0.254 -1.228", "H 2.195 2.026 -0.470", "H -0.708 0.141 0.624", "H 0.062 -2.151 0.312", "H -1.317 -2.610 -0.275", "H 0.829 1.762 -1.383", "H -0.676 -0.361 -2.252", "H 0.477 0.983 2.788", "H 1.101 -0.175 1.932"]}, "run_times": ["search by a learned potential (OrbMol-v2) plus a model of solvation (30 atoms): 872 s on 32 vCPUs (AMD EPYC).", "convergence of saddles, with the descents to their ends, by B3LYP-D4 in C-PCM water, in PySCF, 10 runs (30 atoms): 390 to 1,250 s each on 8 vCPUs (AMD EPYC, Intel Xeon).", "relaxation of the lowest candidates by B3LYP-D4 in C-PCM water, in PySCF, 4 runs (30 atoms): 389 to 484 s each on 8 vCPUs (AMD EPYC).", "vibrations by B3LYP-D4 in C-PCM water, in PySCF, 8 runs (19 to 30 atoms): 210 to 1,277 s each on 16 vCPUs (AMD EPYC, Intel Xeon).", "def2-TZVPD single points in PySCF, in four functionals in SMD water, and in ωB97M-V also in C-PCM and a vacuum, 15 runs (3 to 30 atoms): 18 to 1,383 s each on 4 vCPUs (AMD EPYC, Intel Xeon).", "search by a learned potential (OrbMol-v2) plus a model of solvation, 3 runs (11 to 19 atoms): 99 to 298 s each on 16 vCPUs (AMD EPYC, Intel Xeon).", "relaxation of the lowest candidates by B3LYP-D4 in C-PCM water, in PySCF, 5 runs (3 to 19 atoms): 17 to 256 s each on 4 vCPUs (AMD EPYC).", "vibrations by B3LYP-D4 in C-PCM water, in PySCF, 4 runs (3 to 12 atoms): 7 to 191 s each on 4 vCPUs (AMD EPYC).", "search by a learned potential (OrbMol-v2) plus a model of solvation, 2 runs (3 to 10 atoms): 10 to 20 s each on 4 vCPUs (AMD EPYC)."]}